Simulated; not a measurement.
{"formula": "BeO", "space_group": "P4_2/mnm", "property": "point defect", "of": {"defect": "Ga on Be's site"}, "method": {"name": "DD-RSH-CAM supercell at one k-point, with the atoms held where r²SCAN left them after a search in PBEsol, and corrected for its size", "program": "VASP 6.6.1, with our DFT code for the band gap and the permittivities, and pydefect 0.10.1 for the correction", "known_error": "Seventeen donors' levels were 0.19 eV from measured ones on average, but the six deeper than 0.1 eV were 0.4 off and the worst 1.7."}, "notes": ["Charges from +1 to −3 were calculated, in a supercell of 128 atoms whose images lie 10.7 Å apart. There, at one mean-value k-point, away from Γ, VASP relaxed 18 defect structures with PBEsol, and then, with r²SCAN, the best at each charge that the defect held. A relaxation stops, often at its first step in the second functional, once it is predicted to gain under 4 meV more in the first or 8 meV in the second, and that gain is counted. One that runs out of steps may have up to 50 meV left. The size correction (after Kumagai and Oba) uses a static permittivity of 5.7 to 7.3 by axis.", "Only the nearest neighbours are listed, so longer bonds may be left out.", "In our tests on nine oxides of Zn, Cd or main-group metals, DD-RSH-CAM's gap was always wider than the measured one, by 0.7 eV on average. So this gap may be too wide, and levels may lie nearer one edge or both than is given.", "The remaining notes are on the crystal's structure and ground state.", "A real form can lie above another if it is made at high pressure or temperature. DFT can also misrank two forms, as r²SCAN puts rutile above anatase, and hcp Co above bcc.", "The gap in r²SCAN is typically 20 to 30% too narrow, by our tests."], "caution": "The crystal's structure or ground state is in some doubt; see the notes after the results.", "values": {"host_band_gap_eV": 11.34, "stable_charges": [1, -1, -3], "transition_levels": [{"charges": "+1/-1", "above_valence_band_eV": 8.25, "below_conduction_band_eV": 3.08}, {"charges": "-1/-3", "above_valence_band_eV": 9.76, "below_conduction_band_eV": 1.58}]}, "structure": {"cell": {"a": 4.604, "c": 2.683}, "sites": [["Be", "4f", 0.1733, 0.1733, 0], ["O", "4g", 0.1889, 0.8111, 0]], "relaxed_in": "r²SCAN", "starting_structure": "a calculated one from the Materials Project"}, "ground_state": {"method": "r²SCAN", "program": "our DFT code", "energy_above_hull_meV_per_atom": 15, "magnetic_order": "none"}, "notes_on_the_results": {"notes": ["VASP then ran DD-RSH-CAM on five of the defect's structures and on the perfect cell, with the atoms held. Those are the states that were stable in r²SCAN or might become so, and the hybrid hasn't tested any other charge. The valence-band top is the perfect cell's highest level, moved by r²SCAN's step from its k-point to the true top, and the gap of 11.3 eV is DD-RSH-CAM's by our DFT code. DD-RSH-CAM's share of exact exchange falls from 100% at short range to 35% at long range, which is the inverse of the crystal's electronic permittivity, and is half way between at 0.3 Å.", "As the Fermi level rises through the gap, the defect's charge goes from +1 to −1, then −3. (+1/−1) lies 8.25 eV above the valence-band top and 3.08 eV below the conduction-band bottom. It takes more than one electron at once (negative U), and there the charge 0 lies 0.21 eV higher. (−1/−3) lies 9.76 eV above the valence-band top and 1.58 eV below the conduction-band bottom. It takes more than one electron at once (negative U), and there the charge −2 lies 0.40 eV higher.", "Counting from the valence-band top, the study from r²SCAN's energies, in HSE06's gap of 9.1 eV, has (+1/−1) at 6.59 eV; (−1/−3) at 8.35 eV. That puts (+1/−1) 2.55 eV and (−1/−3) 0.79 eV below HSE06's conduction-band bottom.", "At a charge of +1, it has 4 O at 1.78 to 1.84 Å, where Be had 4 O at 1.61 to 1.67 Å. At a charge of −1, it has 3 O at 1.92 to 2.14 Å, where Be had 4 O at 1.61 to 1.67 Å (of which 1 O is now 2.35 Å away), and lies 0.5 Å off the site, and one O atom has moved 0.9 Å away from the defect's site. At a charge of −3, it has 2 O at 1.97 Å and 2 Be at 2.31 to 2.35 Å, where Be had 4 O at 1.61 to 1.67 Å (of which 2 O are now 2.39 to 2.73 Å away), and lies 0.3 Å off the site, and 2 O atoms have moved 0.9 Å away from the defect's site.", "The remaining notes are on the crystal's structure and ground state.", "The crystal lies 15 meV per atom above another structure of this formula, a measured one (COD 9008861) in space group P6_3mc."]}, "run_times": {"this_property": ["Our DFT code, r²SCAN DFPT permittivity and Born charges with their ground state (8 atoms, 160 k-points, further k-points of its own for the field's response): 5 s on 4 vCPUs (AMD EPYC).", "Our DFT code, RPA@r²SCAN dielectric matrix at one q-point with its ground state (8 atoms, 8 k-points, 511 empty bands, 150 eV screening cutoff): 4 s on 4 vCPUs (AMD EPYC).", "Our DFT code, DD-RSH-CAM single point (8 atoms, 108 k-points): 7 s on 16 vCPUs (AMD EPYC).", "Our DFT code, DD-RSH-CAM's screened stand-in single point with band energies (8 atoms, 108 k-points, bands at 1 k-point): 8 s on 16 vCPUs (AMD EPYC).", "Our DFT code, r²SCAN single point (8 atoms, 160 k-points): 4 s on 4 vCPUs (AMD EPYC).", "Our DFT code, HSE06 single point with band energies (8 atoms, 108 k-points, bands at 1 k-point): 7 s on 16 vCPUs (AMD EPYC).", "Our DFT code, r²SCAN single point with band energies (8 atoms, 539 k-points, bands at 4 k-points): 5 s on 4 vCPUs (AMD EPYC).", "Our DFT code, r²SCAN DFPT Γ-point phonons, permittivity and Born charges with their ground state (8 atoms, 160 k-points, further k-points of its own for the field's response): 12 s on 4 vCPUs (AMD EPYC).", "pydefect, finite-size charge corrections, 23 runs: 2 to 3 s each on 4 vCPUs, summing to 49 s.", "Its runs, timed or not, include those on the perfect crystal, and the semilocal search for the defect's structures."]}}